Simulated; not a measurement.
{"formula": "BiSnTe2", "space_group": "Cmcm", "property": "plasma frequency and Fermi velocity", "method": {"name": "r²SCAN+rVV10", "program": "The DFT code and BoltzTraP2 26.3.1", "known_error": "In our tests on 28 metals, its plasma frequencies missed the measured ones by 13% in the median and were mostly too high, most of all in the magnets Fe and FeSn, at 1.7 and 2.6 times the measured."}, "notes": ["BoltzTraP2 interpolated the bands from 1023 irreducible k-points. The sums over the Fermi surface are at 300 K, without spin–orbit coupling. The plasma frequency is Drude's, unscreened. All electrons are taken to have one mean free path λ, which isn't calculated. Correlations that make electrons heavier are left out."], "structure": {"cell": {"a": 4.575, "b": 25.304, "c": 4.399}, "sites": [["Bi", "4c", 0, 0.0559, 0.25], ["Sn", "4c", 0, 0.3119, 0.25], ["Te", "4c", 0, 0.1826, 0.25], ["Te", "4c", 0, 0.4318, 0.25]], "relaxed_in": "r²SCAN+rVV10", "starting_structure": "a calculated one from the Alexandria database"}, "values": {"plasma_frequency_eV": 4.76, "rms_fermi_velocity_1e5_m_per_s": 8.36, "resistivity_times_mean_free_path_1e-16_ohm_m2": 19.4, "lowest_plasma_frequency_eV": 4.56, "highest_plasma_frequency_eV": 4.93, "resistivity_times_mean_free_path_along_best_axis_1e-16_ohm_m2": 17.6, "resistivity_times_mean_free_path_along_worst_axis_1e-16_ohm_m2": 21.2}, "ground_state": {"method": "r²SCAN+rVV10", "program": "dft", "energy_above_hull_meV_per_atom": 100, "magnetic_order": "none"}, "notes_on_the_results": {"notes": ["The plasma frequency is 4.93 eV along b, 4.78 along a and 4.56 along c, with a root mean square of 4.76. On their own k-mesh, these sums have 0.40 states per eV and atom at the Fermi level.", "The resistivity times λ is 17.6 × 10⁻¹⁶ Ω m² along b, 19.8 along a and 21.2 along c, with a harmonic mean of 19.4."]}, "run_times": {"this_property": ["r²SCAN+rVV10 single point with band energies, 7 runs (8 atoms, 243 k-points): from 7 s (bands at 68 k-points) to 19 s (bands at 320 k-points) on 16 vCPUs, summing to 93 s.", "BoltzTraP2, band interpolation and Boltzmann transport, 4 runs (8 atoms, 6 bands): from 9 s (68 irreducible k-points) to 14 s (1,023 irreducible k-points) on 4 vCPUs (Intel Xeon), summing to 41 s.", "Together these used 28 vCPU-minutes."]}}